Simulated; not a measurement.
{"formula": "Ag3SI", "space_group": "R3", "property": "orbital make-up of the electronic states", "method": {"name": "r²SCAN, with Löwdin's projections of the states", "program": "our DFT code", "known_error": "In our tests on 61 crystals, our DFT code and VASP agreed within 0.05 eV on a centre and 1 point on a share nine times in ten, but another choice of orbitals often changes a share by 10 to 60% of itself, and typically moves a centre by 0.1 eV, or by 0.3 for an early metal's d and 0.7 for a metal's p."}, "notes": ["Our DFT code projects the states on free atoms' orbitals, made orthogonal by Löwdin's method, and our own script averages over energy, so counts and shares are approximate.", "A shell's centre is the mean energy of the middle 80% of its filled states, over all its element's atoms, and its marks are the means around their 10% and 90% points. Its count includes its share of the bonds, so a formally empty shell has one too.", "Energies are from the valence-band top, and states are counted down to −12 eV, or −17 for S 3p and I 5p. A shell may have gaps between its marks, so its centre is a mean and needn't be a level. Weight in a distant band can pull a mark far out, and the centre too.", "The shares of the highest filled and the lowest empty state are means over any states that are degenerate with them. Those within 0.3 eV can differ, since a flatter band nearby can outweigh that state.", "These states are calculated without spin–orbit coupling, which would split I 5p.", "The remaining notes are on the crystal's structure and ground state.", "A real form can lie above another if it is made at high pressure or temperature. DFT can also misrank two forms, as r²SCAN puts rutile above anatase, and hcp Co above bcc.", "r²SCAN puts Cu's and Ag's filled d levels too high, so such a compound's gap is typically 0.6 to 1.1 eV too narrow, and can close.", "With spin–orbit coupling a gap in r²SCAN is usually too narrow, so it needn't be nearer the real one than the gap without."], "caution": "Some of these results are doubtful; see the notes after them.", "values": {"filled_shells": {"Ag 4d": {"electrons_per_atom": 9.9, "centre_eV": -3.3, "lower_mark_eV": -4.5, "upper_mark_eV": -1.8}, "S 3p": {"electrons_per_atom": 4.9, "centre_eV": -2.96, "lower_mark_eV": -5.4, "upper_mark_eV": -0.4}, "I 5p": {"electrons_per_atom": 5.5, "centre_eV": -2.47, "lower_mark_eV": -4.4, "upper_mark_eV": -0.4}}, "shares_within_0.3_eV_of_the_valence_band_top_percent": {"S 3p": 33, "Ag 4d": 32, "I 5p": 28, "the rest": 7}, "shares_within_0.3_eV_of_the_conduction_band_bottom_percent": {"S 3p": 14, "Ag 4d": 8, "I 5p": 4, "the rest": 74}, "shares_of_the_highest_filled_state_percent": {"I 5p": 32, "S 3p": 31, "Ag 4d": 30, "the rest": 7}, "shares_of_the_lowest_empty_state_percent": {"S 3p": 12, "Ag 4d": 9, "the rest": 79}}, "structure": {"cell": {"a": 6.919, "c": 8.551}, "sites": [["Ag", "9b", 0.0536, 0.4614, 0], ["S", "3a", 0, 0, 0.5562], ["I", "3a", 0, 0, 0.0146]], "relaxed_in": "r²SCAN", "starting_structure": "a measured one from the Crystallography Open Database"}, "ground_state": {"method": "r²SCAN", "program": "our DFT code", "energy_above_hull_meV_per_atom": 31, "magnetic_order": "none"}, "notes_on_the_results": {"notes": ["The rest of the states lies in shells that aren't named, such as most elements' outer s, or in no orbital, as between the atoms. At the conduction-band bottom it is so large that the named shells are a poor description. Most metals' empty p shells aren't projected on, so their neighbours' counts and shares take in part of that weight.", "The remaining notes are on the crystal's structure and ground state.", "Another structure of this formula, one from the Materials Project in space group P2_1, lies 10 meV per atom below the crystal."]}, "run_times": {"this_property": ["Our DFT code, r²SCAN single point with density of states (5 atoms, 5×5×5 k-mesh, 12×12×12 k-mesh for the density of states): 19 s on 16 vCPUs (AMD EPYC)."]}}